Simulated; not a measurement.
{"formula": "Ag3Fe(AsO4)2", "space_group": "C2/m", "property": "band gap and magnetic moments under pressure", "method": {"name": "r²SCAN+U (U = 2.5 eV on Fe), from cells of slightly less and more volume with the shape and atoms relaxed, at 0 K", "program": "dft", "known_error": "In our tests of r²SCAN on nine mostly stiff crystals without moments, the gap's dE/d ln V was on average 1.0 eV from the measured one and its dE/dP 7 meV per GPa, though a soft crystal's error per GPa can be many times that, and those tests say nothing of a magnet's slopes."}, "notes": ["The remaining notes are on the crystal's structure and ground state.", "In our tests on oxides, the gap in r²SCAN with a U missed measured ones by 0.5 eV on average, and was about as often too wide as too narrow.", "r²SCAN+U can choose the wrong magnetic order, or give one to a crystal that really has none."], "caution": "Some of these results are doubtful; see the notes after them.", "structure": {"cell": {"a": 8.837, "b": 5.576, "c": 7.3, "beta": 93.97}, "sites": [["Ag", "2a", 0, 0, 0], ["Ag", "4i", 0.3271, 0, 0.8154], ["Fe", "2c", 0, 0, 0.5], ["As", "4i", 0.3421, 0, 0.3039], ["O", "4i", 0.227, 0, 0.478], ["O", "4i", 0.2414, 0, 0.0998], ["O", "8j", 0.0386, 0.2581, 0.6934]], "relaxed_in": "r²SCAN+U (U = 2.5 eV on Fe)", "starting_structure": "a calculated one, made by putting other elements into a structure from the Materials Project or the Crystallography Open Database and relaxing it with the learned potential PET-OMat"}, "values": {"gap_slope_with_pressure_meV_per_GPa": null, "gap_slope_with_log_volume_eV": null, "least_direct_gap_slope_with_log_volume_eV": null, "log_moment_slope_with_log_volume": null, "hydrostatic_bulk_modulus_GPa": null}, "ground_state": {"method": "r²SCAN+U", "program": "dft", "energy_above_hull_meV_per_atom": 6, "band_gap_eV": 1.29, "magnetic_order": "antiferromagnetic"}, "notes_on_the_results": {"notes": ["Under pressure the cell has a strain that costs next to nothing, so no slope is given.", "Its elastic constants didn't settle whether the structure is mechanically stable, and these results are for it with its symmetry kept."]}, "run_times": {"this_property": ["r²SCAN+U relaxation in a fixed cell, 7 runs (28 atoms, 112 k-points, spin-polarised): from 63 s (5 steps) to 1.8 min (7 steps) on 16 vCPUs (AMD EPYC), summing to 10 min."]}}